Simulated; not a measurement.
{"material": "Fd-3m TiW(100) [bcc (100)] on Fm-3m HfN(100)", "family": "joints between two conductors", "design": {"substrate": "HfN", "film": "TiW", "fit": 1}, "method": "One abrupt interface between two stoichiometric slabs in vacuum, at 0 K, with the film strained to the substrate. Indices are on the axes of each space group's standard setting. Each crystal was relaxed beforehand in r²SCAN+rVV10 in VASP. The learned potential PET-MAD ranked its faces and endings, and with D3 chose the arrangement, and but for magnetic metals and some other magnets set the film's thinning and inner displacements and each slab's far face, which DFT holds as they are. r²SCAN+rVV10 in our DFT code (PAW, 480 eV, dipole correction) relaxed up to 6 Å on each side of the interface, and the same atoms of each slab alone, for up to three pairs of endings. The values are those of the pair with the highest work of separation less the cost of its two cuts, which is the potential's less what the bare slabs gain in DFT.", "check_against_measurements": {"summary": "The works were compared with published values for 30 pairs. The 6 pairs of solid elements, whose values rest on estimated surface energies, were 0.27 J/m² off (root mean square), but the 24 of a metal on a carbide, nitride or boride, mostly measured as liquid drops and then raised by 28% (the median by which the solid metals' calculated surface energies exceed their liquids' measured surface tensions), were 1.3 J/m² too high on average, and their differences hardly beat predicting none (1.15 against 1.26 J/m²). The work functions of 41 faces, nearly all of elements, were 0.31 eV off, and 0.11 eV too low on average. Works between other compounds, and the distance, are unchecked. About a fifth of the library was added after this comparison: most of its magnets, ordered alloys and semimetals, every crystal of over 24 atoms, and those with Pr, Nd or a noble gas.", "properties": {"work of separation": {"bar": "missed, with an error in a change of 1.18 J/m², against a bar of 0.45 and 1.44 for predicting no change", "least_change_taken_as_resolved": "1.45 J/m²"}, "contact potential": {"bar": "missed, with an error in a change of 0.41 eV, against a bar of 0.30 and 0.82 for predicting no change", "least_change_taken_as_resolved": "0.45 eV"}}}, "warnings": ["TiW is a small ordered cell, which stands for a crystal whose mixed atoms are usually disordered.", "Nothing tests how far the two crystals would react in time, or whether this interface could be grown. Other faces, endings or oxygen contents can give very different values."], "substrate": {"formula": "HfN", "space_group": "Fm-3m", "lattice_lengths_A": [4.514, 4.514, 4.514], "face": "(100)", "cells_in_the_ending": 1, "outer_planes_before_relaxing": "HfN, HfN at 2.3 Å", "on_the_relaxed_bare_face": "each element's outermost atom lies at a depth of 0.0 Å for N and 0.2 Å for Hf", "bare_work_function_eV": 2.17}, "film": {"formula": "TiW", "space_group": "Fd-3m", "lattice_lengths_A": [6.341, 6.341, 6.341], "face": "(100)", "cells_in_the_ending": 1, "outer_planes_before_relaxing": "TiW, TiW at 1.6 Å", "on_the_relaxed_bare_face": "each element's outermost atom lies at a depth of 0.0 Å for Ti and 0.3 Å for W", "note": "The lattice lengths are the unstrained crystal's, and the bare levels the strained film's.", "bare_work_function_eV": 3.8}, "fit": "1 cell of TiW(100) on 2 of HfN(100), with [01-1] along [001], in 20.4 Å² and 40 atoms; the film is strained by +0.7% and +0.7% in the plane and −0.9% along its normal", "values": {"work_of_separation_J_per_m2": 5.04, "shortest_distance_across_A": 2.14, "contact_potential_eV": 1.63}, "standard_errors": {}, "definitions": {"work_of_separation_J_per_m2": "The energy to part the interface into two relaxed slabs, with the film still strained.", "shortest_distance_across_A": "The shortest distance between an atom of the substrate and one of the film.", "contact_potential_eV": "The film's work function less the substrate's, on the bare faces that join."}, "search": ["the learned potential PET-MAD, with D3's dispersion, relaxed 32 placings, and has a work of separation of 5.05 J/m² for this one", "HfN ends, before relaxing and in one cell of its face, in HfN, HfN at 2.3 Å", "TiW ends, before relaxing and in one cell of its face, in TiW, TiW at 1.6 Å", "TiW's indices are on its ordered cell's axes, and its (100) is the (100) face of its parent bcc"], "other_endings": [], "bonding": "shortest distance across 2.14 Å (Ti–N, the film's atom first); contacts within 1.17 times their covalent radii and 0.7 Å of both atoms' shortest: Ti–N 4.9 per nm² at 2.14 Å, W–N 4.9 per nm² at 2.18 Å, Ti–Hf 4.9 per nm² at 3.35 Å, W–Hf 4.9 per nm² at 3.41 Å", "structure": {"cell_A": [[3.192, 3.192, 0.0], [-3.192, 3.192, 0.0], [0.0, 0.0, 38.4]], "symbols": "Hf N Hf N Hf N Hf N Hf N Hf N Hf N Hf N Hf N Hf N Hf N Hf N Ti W Ti W Ti W Ti W Ti W Ti W Ti W Ti W", "substrate_atoms": 24, "positions_from_the_learned_potential_A": [[-1.59, 4.79, 7.22], [-3.19, 3.19, 7.02], [-3.19, 3.19, 9.38], [-1.59, 4.79, 9.36], [1.6, 1.6, 11.63], [0.0, 0.0, 11.63], [-0.0, 0.0, 13.87], [-1.59, 4.79, 13.88], [1.59, 1.6, 16.14], [-0.0, 0.0, 16.17], [-0.0, 0.0, 18.51], [1.6, 1.6, 18.34], [-1.59, 1.6, 7.22], [0.01, 3.19, 7.02], [0.0, 3.19, 9.38], [-1.59, 1.6, 9.36], [-1.6, 1.6, 11.63], [0.0, 3.19, 11.63], [-0.0, 3.19, 13.88], [-1.6, 1.6, 13.89], [1.59, 4.79, 16.14], [0.0, 3.19, 16.18], [-0.0, 3.19, 18.5], [-1.6, 1.6, 18.3], [0.01, 3.19, 31.38], [-3.18, 3.2, 31.14], [-1.59, 1.6, 29.83], [-1.59, 4.79, 29.81], [-3.18, 3.2, 28.24], [0.01, 3.2, 28.21], [-1.59, 4.79, 26.65], [-1.58, 1.6, 26.65], [0.01, 3.2, 25.1], [-3.18, 3.19, 25.09], [-1.59, 1.6, 23.51], [-1.59, 4.79, 23.52], [-3.19, 3.19, 21.91], [0.0, 3.19, 21.93], [1.6, 1.6, 20.44], [-1.6, 1.6, 20.47]], "relaxed_positions_A": [[-1.59, 4.79, 7.22], [-3.19, 3.19, 7.02], [-3.19, 3.19, 9.38], [-1.59, 4.79, 9.36], [1.6, 1.6, 11.63], [0.0, 0.0, 11.63], [-0.0, 0.0, 13.88], [-1.6, 4.79, 13.86], [1.6, 1.6, 16.15], [0.0, 0.0, 16.2], [0.0, 0.0, 18.55], [1.6, 1.6, 18.34], [-1.59, 1.6, 7.22], [0.01, 3.19, 7.02], [0.0, 3.19, 9.38], [-1.59, 1.6, 9.36], [-1.6, 1.6, 11.63], [0.0, 3.19, 11.63], [-0.0, 3.19, 13.87], [-1.6, 1.6, 13.88], [1.6, 4.79, 16.15], [0.0, 3.19, 16.19], [0.0, 3.19, 18.53], [-1.6, 1.6, 18.3], [0.0, 3.19, 31.35], [-3.18, 3.2, 31.11], [-1.59, 1.6, 29.79], [-1.59, 4.79, 29.77], [-3.19, 3.2, 28.21], [0.0, 3.19, 28.17], [-1.59, 4.79, 26.61], [-1.59, 1.6, 26.61], [0.0, 3.19, 25.09], [-3.19, 3.19, 25.1], [-1.59, 1.6, 23.51], [-1.59, 4.79, 23.49], [-3.19, 3.19, 21.9], [0.0, 3.19, 21.94], [1.6, 1.6, 20.47], [-1.59, 1.6, 20.48]], "largest_force_eV_per_A": 0.027}, "run_times": ["structure search with the learned potential PET-MAD and D3 (40 atoms): 68 s on 16 vCPUs (AMD EPYC).", "r²SCAN+rVV10 relaxation of a slab in our DFT code, 3 runs (16 to 40 atoms): 33 to 117 s each on 16 vCPUs (AMD EPYC, Intel Xeon).", "r²SCAN+rVV10 single point of a slab in our DFT code, 3 runs (16 to 40 atoms): 15 to 107 s each on 16 vCPUs (AMD EPYC, Intel Xeon)."]}